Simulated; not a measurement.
{"reaction": "[La(C₂O₄)(H₂O)₆]⁺ + C₂O₄²⁻ ⇌ [La(C₂O₄)₂(H₂O)₄]⁻ + 2 H₂O", "what": "Binding of C₂O₄²⁻, to give La(III) with 2 × oxalate, at a net charge of −1", "ligand": {"name": "oxalate", "as_a_neutral_molecule": "C₂H₂O₄", "SMILES_without_its_movable_protons,_and_with_its_donors_numbered": "[O-:1]C(=[O:2])C([O-:3])=[O:4]"}, "about": "An equilibrium in water at 25 °C and infinite dilution, of the sort that decides what wet etches, cleans and polishes dissolve and keep in solution. A complex here has one central atom, and is given in its lowest form found, with whatever number of bound waters that has. Ions and ligands are crossed to fill series, so many of these species would really precipitate, polymerise or react further, or form too slowly to be seen, and none of that is considered.", "series": ["Binding of C₂O₄²⁻, to give M(III) with 2 × oxalate, at a net charge of −1", "Binding of L, with a charge of −2, to give La(III) with 2 × L, at a net charge of −1", "Binding of C₂O₄²⁻, to give La(III) with n × oxalate, at a net charge of +3 − 2n"], "method": {"solvent": "There are two models of the water, both inside a continuum. The fuller one gives each solute 12 explicit outer waters, beyond any that are bound to its centre. The other has no outer waters. The continuum has no hydrogen bonds, and hydrates small or highly charged ions too weakly, so without outer waters a reaction that neutralises charge is often too favourable by many powers of ten.", "structures": "The learned potential OrbMol-v2, with a cheap continuum and corrections from DFT, searched the number of bound waters, the donors, the protons' places, the shape and the conformation. The lowest forms were then relaxed in B3LYP-D4 by PySCF, in C-PCM water with SMD's radii, with def2-SVP on H to F, def2-TZVP on heavier atoms (less the main groups' f functions), and diffuse functions on N, chalcogens and halogens. They were ranked by their free energy in ωB97M-V, the main method, less 8 kJ/mol for each bound water, which is our estimate of its gain from outer waters. The lowest was given outer waters, as were any close second and any likely form with one or two more bound waters, which may last only among outer ones. The lowest of those was then taken, by that method and the potential's vibrations, or by DFT's own where those were in doubt. It's used in every method. The model with no outer waters uses the form from which that cluster was begun, which needn't be its own lowest. Except under its clusters, a species is described below as it is with no outer waters.", "outer_waters": "The learned potential searched about 250 arrangements of the outer waters on that form, and B3LYP-D4 relaxed the whole of the likeliest cluster in which the solute keeps its protons and ligands. Its vibrations are from one-sided differences of DFT's forces, less the potential's estimate of their anharmonic error. A solute X has the chemical potential of X(H₂O)₁₂, less that of (H₂O)₁₂ at a twelfth of the liquid's concentration. One minimum so stands for the liquid's many arrangements. Bound waters may come off as it relaxes, which leaves more than 12 outer ones, and those further ones are subtracted at water's own chemical potential. The solute's conformation isn't searched again among the waters, so it may keep an inner hydrogen bond that they would really open. A free ligand, or an ion with only water's ligands, usually has the mean of two or three independent searches. Any CCSD(T) value with outer waters is ωB97M-V's, plus what CCSD(T) changes in the reaction without them, in which each proton is for this counted as H₃O⁺ less H₂O. There is none if a species has another form among the waters.", "free_energies": "All methods share the terms for nuclear motion: a rigid rotor with B3LYP-D4's unscaled harmonic vibrations, from differences of its forces, with Grimme's free-rotor entropy for modes under about 100 cm⁻¹. Small imaginary wavenumbers, which waters' nearly free turns often give, count as real. The terms include the spin's multiplicity and the symmetry number, which for a complex and its clusters is that of its donors on the nearest ideal polyhedron, halved if it's chiral and its ligand isn't. A linear complex has the whole molecule's, if that is larger. Other forms, conformers and orbital degeneracy aren't counted. Solutes are at 1 mol/L, and water is the pure liquid.", "stand_ins": "So it searched again, with a closed-shell element standing in for the centre, for the forms and outer waters of [La(C₂O₄)(H₂O)₇]⁺, and for the forms and outer waters of [La(C₂O₄)₂(H₂O)₄]⁻. DFT relaxed both results with the real element, and the second was taken if it was clearly lower or a new form.", "energies": "Final energies are single points by PySCF, in the def2-TZVPD basis with density fitting, in SMD's continuum of water at 25 °C, with SMD18's radii for Br and I and at least 2 Å for each metal. Elements past Kr have def2's scalar-relativistic core potentials, and there is no other relativity, no spin–orbit coupling and no counterpoise correction. The second continuum is C-PCM, with 1.2 times the van der Waals radii (1.32 Å for H, and at least 2.4 Å for metals) and no surface tensions. The values in a vacuum are on the same structures. There most ions with two or more negative charges don't bind their last electrons, which only the basis holds in.", "water": "With outer waters, a water molecule's chemical potential is the step from (H₂O)₁₂ to (H₂O)₁₃, by the means of about 16 searches of each. Without them, it's that of one molecule in the continuum, at 55.34 mol/L.", "properties": "Charges, spins and Wiberg's bond orders are of ωB97M-V's orbitals in SMD, in intrinsic atomic orbitals that are built on the free atoms' Hartree–Fock orbitals. The frontier levels are that calculation's too, where the lowest empty one is often a diffuse state, and the dipole is about the centre of mass.", "tests": "Of 464 species that were searched again with twice the starts, 13 came out over 14 kJ/mol lower with outer waters, which is 2.5 powers of ten in a constant, and 13 as much higher. The largest fall was 25 kJ/mol. Of 925 searches of outer waters on ions that had several, 1 ended over 25 kJ/mol above their middle one, or the lower of two. Such a stray is left out, but wouldn't be noticed in a complex with a ligand, which nearly always has only one. In 189 reactions with no outer waters, ωB97M-V/def2-QZVPPD was 2.9 kJ/mol from the main method on average (4.2% of their free energies' mean size). In 189 reactions with no outer waters, ωB97M-V by Psi4 was 0.9 kJ/mol from the main method on average (1.3% of their free energies' mean size).", "runs": "The runs below include those on rival forms, whose warnings needn't apply to the forms that are used."}, "results": [{"model": "with 12 outer waters", "equation": "[La(C₂O₄)(H₂O)₆]⁺ + C₂O₄²⁻ ⇌ [La(C₂O₄)₂(H₂O)₄]⁻ + 2 H₂O", "known_error": "Against 553 binding constants that were measured, or follow from measured constants, ωB97M-V's values with 12 outer waters were 2.5 powers of ten off on average (50% of their mean size), with a mean error of +1.8. The other methods' average misses were: PBE0-D3(BJ) 3.3, r²SCAN-D4 2.9, CCSD(T) 2.5 (on 131). Between like-charged cases that differ only in the ion or the ligand, the 2741 changes were off by 67% of their measured mean size, and 92% of the 1754 of a power of ten or more had the right sign. Within one oxidation state, the 2708 changes were off by 67% of their measured mean size, and 92% of the 1736 of a power of ten or more had the right sign. The check of ωB97M-V, whose marks were 2 powers of ten, 50% and 85%, was missed. For the 172 with a ligand that we class, like this one, as binding by two donors, the mean error was +2.3, with a standard deviation of 1.8. For the 7 with this case's charges, the mean error was +0.3, with a standard deviation of 2.8. For the 10 with this ion, the mean error was +0.7, with a standard deviation of 3.6. For the 9 with this ligand, the mean error was +1.9, with a standard deviation of 1.5.", "scatter": "Independent searches of one solute's outer waters scatter by about 6 kJ/mol, which here is a standard deviation of about 1.5 in the value.", "log₁₀ K of binding": {"ωB97M-V": 4.1, "PBE0-D3(BJ)": 5.2, "r²SCAN-D4": 4.3}, "agreement": "The 3 methods agree in sign, and span 1.1, or 27% of ωB97M-V's value. They share the structures and the model of the water, whose errors aren't in that spread."}, {"model": "with no outer waters", "equation": "[La(C₂O₄)(H₂O)₇]⁺ + C₂O₄²⁻ ⇌ [La(C₂O₄)₂(H₂O)₄]⁻ + 3 H₂O", "known_error": "Against 553 binding constants that were measured, or follow from measured constants, ωB97M-V's values with no outer waters were 9.3 powers of ten off on average (185% of their mean size), with a mean error of +9.3. The other methods' average misses were: PBE0-D3(BJ) 10.0, r²SCAN-D4 10.1, LC-ωPBE-D3(BJ) 10.4, CCSD(T) 9.1 (on 188). Between like-charged cases that differ only in the ion or the ligand, the 2741 changes were off by 121% of their measured mean size, and 93% of the 1754 of a power of ten or more had the right sign. Within one oxidation state, the 2708 changes were off by 120% of their measured mean size, and 93% of the 1736 of a power of ten or more had the right sign. The check of ωB97M-V, whose marks were 2 powers of ten, 50% and 85%, was missed. For the 172 with a ligand that we class, like this one, as binding by two donors, the mean error was +9.8, with a standard deviation of 4.6. For the 7 with this case's charges, the mean error was +9.1, with a standard deviation of 3.3. For the 10 with this ion, the mean error was +6.9, with a standard deviation of 5.5. For the 9 with this ligand, the mean error was +8.8, with a standard deviation of 1.9.", "log₁₀ K of binding": {"ωB97M-V": 8.8, "PBE0-D3(BJ)": 9.3, "r²SCAN-D4": 8.3, "LC-ωPBE-D3(BJ)": 9.8}, "agreement": "The 4 methods agree in sign, and span 1.5, or 17% of ωB97M-V's value. They share the structures and the model of the water, whose errors aren't in that spread.", "in_another_continuum": {"ωB97M-V in C-PCM": 13.8}}], "free_energy's_parts_kJ_per_mol": {"ωB97M-V energy in a vacuum": -896.0, "ωB97M-V SMD solvation": 873.4, "B3LYP-D4 nuclear motion, with spin and symmetry": -27.8, "total with no outer waters": -50.4, "ωB97M-V change to the model with outer waters": 26.7, "total with 12 outer waters": -23.7}, "species": [{"species": "[La(C₂O₄)(H₂O)₇]⁺", "spin": "singlet", "coordination_number": 9, "shape": "capped square antiprismatic", "bonds_to_the_centre": [{"donor": "carboxyl O of C₂O₄", "B3LYP-D4_lengths_Å": [2.531, 2.539], "ωB97M-V_bond_orders": [0.33, 0.32]}, {"donor": "H₂O", "B3LYP-D4_lengths_Å": [2.662, 2.668, 2.669, 2.675, 2.675, 2.678, 2.699], "ωB97M-V_bond_orders": [0.24, 0.23, 0.23, 0.23, 0.23, 0.24, 0.22]}], "ωB97M-V_charges_e": {"La": 1.67, "C₂O₄": -1.58, "H₂O, on average": 0.13}, "most_positive_proton": {"on": "O", "ωB97M-V_charge_e": 0.425, "B3LYP-D4_bond_length_Å": 0.97}, "ωB97M-V_levels_eV": {"highest filled": -9.57, "lowest empty": 0.327}, "ωB97M-V_dipole_D": 34.57, "ωB97M-V_SMD_solvation_energy_kJ_per_mol": -687.2, "B3LYP-D4_zero_point_energy_kJ_per_mol": 496.4, "symmetry_number": 1, "searched": {"relaxations by the learned potential": 1320, "constitutions ranked by DFT": 176, "forms that DFT began to relax": 29}, "other_forms": [{"form": "[La(C₂O₄)(H₂O)₆]⁺", "spin": "singlet", "shape": "dodecahedral", "donors": {"carboxyl O of C₂O₄": 2, "H₂O": 6}, "free_energy_above_it_with_no_outer_waters_kJ_per_mol": {"ωB97M-V": -0.2, "PBE0-D3(BJ)": -4.6, "r²SCAN-D4": 2.1, "LC-ωPBE-D3(BJ)": -5.8}}, {"form": "[La(C₂O₄)(H₂O)₈]⁺", "spin": "singlet", "shape": "tricapped trigonal prismatic", "donors": {"carboxyl O of C₂O₄": 1, "H₂O": 8}, "free_energy_above_it_with_no_outer_waters_kJ_per_mol": {"ωB97M-V": 30.8, "PBE0-D3(BJ)": 27.6, "r²SCAN-D4": 24.5, "LC-ωPBE-D3(BJ)": 34.4}}], "its_clusters_with_outer_waters": [{"its_form_in_this_cluster": {"form": "[La(C₂O₄)(H₂O)₆]⁺", "spin": "singlet", "shape": "dodecahedral", "donors": {"carboxyl O of C₂O₄": 2, "H₂O": 6}}, "hydrogen_bonds_given_to_the_outer_waters": 12, "hydrogen_bonds_taken_from_them": 5, "ωB97M-V_charge_on_them_e": 0.44, "B3LYP-D4_bonds_to_the_centre_Å": {"carboxyl O of C₂O₄": [2.561, 2.566], "H₂O": [2.59, 2.612, 2.647, 2.654, 2.656, 2.689]}, "ωB97M-V_chemical_potential_less_that_with_no_outer_waters_kJ_per_mol": -6.6}]}, {"species": "C₂O₄²⁻", "spin": "singlet", "ωB97M-V_most_negative_donor's_charge_e": -0.78, "ωB97M-V_levels_eV": {"highest filled": -8.676, "lowest empty": 1.176}, "ωB97M-V_dipole_D": 0.0, "ωB97M-V_SMD_solvation_energy_kJ_per_mol": -932.7, "B3LYP-D4_zero_point_energy_kJ_per_mol": 61.3, "symmetry_number": 4, "searched": {"relaxations by the learned potential": 176, "constitutions ranked by DFT": 1, "forms that DFT began to relax": 2}, "its_clusters_with_outer_waters": [{"hydrogen_bonds_given_to_the_outer_waters": 0, "hydrogen_bonds_taken_from_them": 8, "ωB97M-V_charge_on_them_e": -0.58, "ωB97M-V_chemical_potential_less_that_with_no_outer_waters_kJ_per_mol": -24.8}, {"hydrogen_bonds_given_to_the_outer_waters": 0, "hydrogen_bonds_taken_from_them": 8, "ωB97M-V_charge_on_them_e": -0.53, "ωB97M-V_chemical_potential_less_that_with_no_outer_waters_kJ_per_mol": -19.6}, {"hydrogen_bonds_given_to_the_outer_waters": 0, "hydrogen_bonds_taken_from_them": 8, "ωB97M-V_charge_on_them_e": -0.59, "ωB97M-V_chemical_potential_less_that_with_no_outer_waters_kJ_per_mol": -25.5}]}, {"species": "[La(C₂O₄)₂(H₂O)₄]⁻", "spin": "singlet", "coordination_number": 8, "shape": "dodecahedral", "bonds_to_the_centre": [{"donor": "carboxyl O of C₂O₄", "B3LYP-D4_lengths_Å": [2.513, 2.528, 2.53, 2.539], "ωB97M-V_bond_orders": [0.34, 0.33, 0.33, 0.32]}, {"donor": "H₂O", "B3LYP-D4_lengths_Å": [2.653, 2.679, 2.681, 2.688], "ωB97M-V_bond_orders": [0.24, 0.22, 0.23, 0.23]}], "ωB97M-V_charges_e": {"La": 1.66, "C₂O₄, on average": -1.59, "H₂O, on average": 0.13}, "most_positive_proton": {"on": "O", "ωB97M-V_charge_e": 0.425, "B3LYP-D4_bond_length_Å": 0.97}, "ωB97M-V_levels_eV": {"highest filled": -9.499, "lowest empty": 0.472}, "ωB97M-V_dipole_D": 37.61, "ωB97M-V_SMD_solvation_energy_kJ_per_mol": -654.1, "B3LYP-D4_zero_point_energy_kJ_per_mol": 377.6, "symmetry_number": 1.0, "searched": {"relaxations by the learned potential": 616, "constitutions ranked by DFT": 64, "forms that DFT began to relax": 18}, "other_forms": [{"form": "[La(C₂O₄)₂(H₂O)₅]⁻", "spin": "singlet", "shape": "square antiprismatic", "donors": {"carboxyl O of C₂O₄": 3, "H₂O": 5}, "free_energy_above_it_with_no_outer_waters_kJ_per_mol": {"ωB97M-V": 18.3, "PBE0-D3(BJ)": 15.4, "r²SCAN-D4": 10.9, "LC-ωPBE-D3(BJ)": 21.8}}, {"form": "[La(C₂O₄)₂(H₂O)₃]⁻", "spin": "singlet", "shape": "pentagonal bipyramidal", "donors": {"carboxyl O of C₂O₄": 4, "H₂O": 3}, "free_energy_above_it_with_no_outer_waters_kJ_per_mol": {"ωB97M-V": 3.5, "PBE0-D3(BJ)": 0.1, "r²SCAN-D4": 4.5, "LC-ωPBE-D3(BJ)": -0.7}}], "B3LYP-D4_harmonic_wavenumbers_cm⁻¹": "18 25 26 32 38 47 58 64 72 80 82 87 90 97 100 105 109 126 132 177 184 187 193 212 218 226 234 238 257 272 325 333 335 336 344 371 393 471 477 497 498 570 570 767 768 863 863 890 892 1332 1332 1442 1446 1566 1566 1572 1579 1631 1636 1637 1639 3758 3760 3761 3764 3834 3838 3839 3845", "B3LYP-D4_atoms_Å": "La 0.000 0.000 0.000; O 1.381 -0.374 2.067; C 1.098 -1.251 2.945; O 1.750 -1.486 3.976; C -0.205 -2.093 2.664; O -0.543 -2.958 3.490; O -0.816 -1.807 1.586; O 1.000 -1.995 -1.188; C 2.041 -1.914 -1.916; O 2.567 -2.849 -2.542; C 2.692 -0.481 -2.006; O 3.723 -0.337 -2.685; O 2.090 0.434 -1.359; O 0.856 2.418 0.773; O -2.154 -1.075 -1.116; O -1.962 1.256 1.341; O -0.931 1.691 -1.861; H -2.754 -0.456 -1.561; H 1.261 2.367 1.654; H -2.185 2.160 1.066; H -1.656 2.274 -1.585; H 1.566 2.741 0.195; H -2.811 0.791 1.398; H -2.718 -1.590 -0.517; H -0.263 2.284 -2.239", "forms_compared_with_outer_waters": {"about": "Each is from its own search, and as DFT left it. Their free energies are by ωB97M-V and the learned potential's vibrations, and are unsure by about 10 kJ/mol. ", "forms": [{"form": "[La(C₂O₄)₂(H₂O)₄]⁻", "spin": "singlet", "shape": "dodecahedral", "donors": {"carboxyl O of C₂O₄": 4, "H₂O": 4}, "free_energy_kJ_per_mol": 0}, {"form": "[La(C₂O₄)₂(H₂O)₅]⁻", "spin": "singlet", "shape": "square antiprismatic", "donors": {"carboxyl O of C₂O₄": 3, "H₂O": 5}, "free_energy_kJ_per_mol": 18}]}, "its_clusters_with_outer_waters": [{"hydrogen_bonds_given_to_the_outer_waters": 8, "hydrogen_bonds_taken_from_them": 9, "ωB97M-V_charge_on_them_e": -0.1, "B3LYP-D4_bonds_to_the_centre_Å": {"carboxyl O of C₂O₄": [2.561, 2.561, 2.563, 2.581], "H₂O": [2.618, 2.622, 2.681, 2.701]}, "ωB97M-V_chemical_potential_less_that_with_no_outer_waters_kJ_per_mol": -30.4}], "the_first_cluster's_B3LYP-D4_atoms_Å": "La 0.000 0.000 0.000; O 1.360 -0.472 2.117; C 1.141 -1.476 2.875; O 1.803 -1.797 3.871; C -0.092 -2.351 2.462; O -0.223 -3.480 2.969; O -0.868 -1.821 1.609; O 1.091 -2.230 -0.628; C 1.954 -2.344 -1.542; O 2.458 -3.410 -1.950; C 2.412 -0.999 -2.204; O 3.192 -1.028 -3.179; O 1.930 0.051 -1.686; O 1.117 2.354 0.632; O -1.808 -1.245 -1.433; O -2.075 1.130 1.129; O -0.849 1.822 -1.804; H -2.414 -0.622 -1.897; H 1.699 2.285 1.429; H -2.087 2.074 0.876; H -1.002 2.643 -1.287; H 1.714 2.579 -0.127; H -2.965 0.752 0.915; H -2.382 -1.783 -0.836; H -0.272 2.062 -2.573; O -3.164 -5.282 0.053; H -3.111 -5.462 -0.898; H -2.238 -5.414 0.393; O -3.204 -2.577 0.519; H -2.370 -2.450 1.037; H -3.273 -3.547 0.342; O -0.690 -5.541 1.121; H -0.553 -4.806 1.759; H 0.065 -5.496 0.489; O 2.988 1.240 -4.715; H 3.704 1.844 -4.467; H 3.120 0.445 -4.140; O 1.453 -5.609 -0.650; H 1.794 -4.810 -1.127; H 1.305 -6.272 -1.341; O 2.683 2.658 -1.586; H 2.172 3.120 -2.269; H 2.512 1.702 -1.770; O -1.228 3.655 0.226; H -1.282 4.616 0.334; H -0.324 3.386 0.520; O 2.705 1.755 2.780; H 2.407 2.076 3.644; H 2.290 0.860 2.675; O -3.188 0.776 -2.727; H -3.934 1.132 -2.222; H -2.400 1.289 -2.420; O 0.576 2.383 -4.049; H 1.455 1.985 -4.273; H 0.639 3.312 -4.316; O -4.453 -0.133 0.612; H -4.126 -1.062 0.553; H -4.775 0.073 -0.279; O 4.074 -3.080 -4.812; H 3.737 -2.400 -4.184; H 4.452 -2.568 -5.543"}], "run_times": ["a search by a learned potential (OrbMol-v2, with a cheap continuum), with single points by B3LYP-D4 in C-PCM water in PySCF (31 atoms): 857 s on 16 vCPUs (AMD EPYC).", "relaxation of the likeliest forms by B3LYP-D4 in C-PCM water, in PySCF, 6 runs (28 to 34 atoms): 750 to 2,626 s each on 16 vCPUs (AMD EPYC, Intel Xeon).", "a search by a learned potential (OrbMol-v2, with a cheap continuum), with single points and forces by B3LYP-D4 in C-PCM water in PySCF, 3 runs (31 to 34 atoms): 867 to 1,856 s each on 16 vCPUs (AMD EPYC).", "relaxation of the likeliest forms by B3LYP-D4 in C-PCM water, in PySCF, 2 runs (19 to 22 atoms): 249 to 542 s each on 8 vCPUs (Intel Xeon).", "a search by a learned potential (OrbMol-v2, with a cheap continuum and a closed-shell stand-in for the centre), with single points by B3LYP-D4 in C-PCM water in PySCF (31 atoms): 813 s on 16 vCPUs (AMD EPYC).", "a search by a learned potential (OrbMol-v2, with a cheap continuum and a closed-shell stand-in for the centre), with single points and forces by B3LYP-D4 in C-PCM water in PySCF, 3 runs (31 to 34 atoms): 1,067 to 1,492 s each on 16 vCPUs (AMD EPYC, Intel Xeon).", "a search by a learned potential (OrbMol-v2, with a cheap continuum), with single points by B3LYP-D4 in C-PCM water in PySCF, 2 runs (3 to 6 atoms): 18 to 52 s each on 8 vCPUs (AMD EPYC).", "relaxation of the likeliest forms by B3LYP-D4 in C-PCM water, in PySCF, 2 runs (3 to 6 atoms): 17 to 27 s each on 4 vCPUs (AMD EPYC).", "vibrations by B3LYP-D4 in C-PCM water, in PySCF, 2 runs (3 to 6 atoms): 5 to 36 s each on 4 vCPUs (AMD EPYC).", "def2-TZVPD single points in PySCF, in four functionals in SMD water, and in ωB97M-V also in C-PCM and a vacuum, 5 runs (3 to 25 atoms): 11 to 1,203 s each on 4 vCPUs (AMD EPYC).", "def2-TZVPD single points in PySCF, in four functionals in SMD water, and in ωB97M-V also in C-PCM and a vacuum, 12 runs (22 to 31 atoms): 726 to 1,977 s each on 8 vCPUs (AMD EPYC, Intel Xeon).", "vibrations by B3LYP-D4 in C-PCM water, in PySCF, 6 runs (22 to 31 atoms): 937 to 2,119 s each on 16 vCPUs (AMD EPYC, Intel Xeon).", "a search of outer waters by a learned potential (OrbMol-v2, with a cheap continuum), 6 runs (42 to 64 atoms): 415 to 1,722 s each on 32 vCPUs (AMD EPYC, Intel Xeon).", "relaxation with outer waters by B3LYP-D4 in C-PCM water, in PySCF, 6 runs (61 to 64 atoms): 886 to 1,347 s each on 32 vCPUs (AMD EPYC).", "a search of outer waters by a learned potential (OrbMol-v2, with a cheap continuum), with a closed-shell stand-in for the centre, 3 runs (61 to 64 atoms): 1,632 to 2,672 s each on 32 vCPUs (AMD EPYC).", "vibrations with outer waters by B3LYP-D4 in C-PCM water, in PySCF, 11 runs (42 to 64 atoms): 1,340 to 4,021 s each on 32 vCPUs (AMD EPYC, Intel Xeon).", "def2-TZVPD single points in PySCF, in three functionals in SMD water, 2 runs (61 to 64 atoms): 1,425 to 1,475 s each on 32 vCPUs (AMD EPYC, Intel Xeon).", "relaxation with outer waters by B3LYP-D4 in C-PCM water, in PySCF, 3 runs (42 atoms): 591 to 2,362 s each on 16 vCPUs (AMD EPYC, Intel Xeon).", "def2-TZVPD single points in PySCF, in three functionals in SMD water, 3 runs (42 atoms): 539 to 714 s each on 16 vCPUs (AMD EPYC).", "a search for forms with more bound waters by a learned potential (OrbMol-v2, with a cheap continuum), with single points by B3LYP-D4 in C-PCM water in PySCF (31 atoms): 144 s on 8 vCPUs (AMD EPYC).", "def2-TZVPD single points in PySCF, in three functionals in SMD water (64 atoms): 1,158 s on 60 vCPUs (Intel Xeon)."]}